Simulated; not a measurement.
{"formula": "Ca2Au3ZnAl4", "space_group": "P-4m2", "property": "optical response and colour of a metal", "method": {"name": "r²SCAN", "program": "dft", "known_error": "In our tests on 21 metals, its reflectance near 633 nm missed the measured one by 4 percentage points in the median, but by 19 to 28 in copper, TiN and AuAl₂, and in an earlier test by 38 in VN."}, "notes": ["The spectrum is that of independent particles, without local fields or spin–orbit coupling. The free electrons' damping isn't calculated, but taken as 0.1 eV. The transitions between bands are smeared by 0.1 eV, and their lifetimes, which would smooth peaks and dips, are left out.", "A reflectance is a flat surface's at normal incidence, and the colour is that of its mirror reflection in daylight. They and ε are means over polarisations. The film is free-standing and has that mean ε, and the sunlight is AM1.5G. The sphere is far smaller than the wavelength, and a value for a range is a mean over photon energy.", "r²SCAN puts the filled d bands of Au too high, so any transitions from them begin too low, in a true metal by some tenths of an eV.", "The lowest plasmon is taken as the first energy at which ε₁ rises through zero with an ε₂ under 2, or under 5 if that zero is sharp. The strongest peak of energy loss can lie far higher. Over 8 eV ε₁ often grazes zero, so the plasmon can be many eV wide, and another zero could have counted. Its energy hasn't been tested against measurement."], "structure": {"cell": {"a": 4.303, "c": 10.723}, "sites": [["Ca", "2g", 0, 0.5, 0.2472], ["Au", "1a", 0, 0, 0], ["Au", "2g", 0, 0.5, 0.6334], ["Zn", "1b", 0.5, 0.5, 0], ["Al", "1c", 0.5, 0.5, 0.5], ["Al", "1d", 0, 0, 0.5], ["Al", "2g", 0, 0.5, 0.8678]], "relaxed_in": "r²SCAN", "starting_structure": "a calculated one from the Alexandria database"}, "values": {"unscreened_plasma_energy_of_free_electrons_eV": 5.66, "least_unscreened_plasma_energy_over_polarisations_eV": 4.53, "polarisation_of_plasmon_and_onset": "across c", "lowest_plasmon_eV": 11.94, "interband_onset_eV": null, "reflectance_percent": {"450 nm": 59, "550 nm": 63, "633 nm": 68, "650 nm": 69}, "permittivity_at_633_nm": {"ε1": -12, "ε2": 14}, "interband_ε2": {"0.5 eV": 71, "0.75 eV": 47, "1 eV": 28, "1.25 eV": 20, "1.5 eV": 15, "2 eV": 13, "3 eV": 7.2, "5 eV": 5.4}, "plasmonic_quality_−ε1/ε2_at_633_nm": 0.87, "colour_CIELAB": {"L*": 84, "a*": 1, "b*": 5, "C*": 5}, "sunlight_absorbed_by_an_opaque_piece_percent": 30, "daylight_through_a_10_nm_film_percent": 33, "width_of_hyperbolic_range_eV": 0.0, "absorption_of_a_small_sphere_in_water_um2_per_um3": {"400 to 700 nm": 25, "700 to 1350 nm": 4.6}, "mean_interband_ε2_from_800_to_2500_nm": 33}, "ground_state": {"method": "r²SCAN", "program": "dft", "energy_above_hull_meV_per_atom": 20, "magnetic_order": "none"}, "notes_on_the_results": {"notes": ["The free electrons' plasma energy is 5.66 eV (6.1 across c and 4.5 along c). The plasmon is given for light polarised across c, where the crystal conducts best. With the transitions between bands, the lowest plasmon lies at 11.94 eV, where that polarisation's ε₁ rises through zero and ε₂, with the free electrons' part, is 1.2.", "For light polarised across c, the ε₂ of the transitions between bands is already over 1 at 0.3 eV, the lowest energy that is looked at, so no onset is given. A clear window, in which it stays under 1 just above the plasmon, is looked for only where the plasmon lies under 5 eV.", "At 633 nm, by axis, ε is −9.7 + 14i across c and −16 + 13i along c. Depending on the polarisation, it reflects 65% across c and 75% along c, a contrast of 10 points.", "The absorption of a small sphere of it in water has no strong, clear peak between 0.5 and 5 eV, but rises to 94 μm² per μm³ by 5 eV. The sphere's plasmon needs ε₁ near −3.5 and a small ε₂.", "From 3.50 eV to 3.90 eV, ε₁ is negative for one polarisation and positive for another. But to count as hyperbolic it has to be larger in size than ε₂ in both, and no such range is 0.05 eV wide. Within that stretch it comes nearest at 3.72 eV, where ε is −2.1 + 7.6i across c and 1.4 + 8.2i along c."]}, "run_times": {"this_property": ["r²SCAN single point with independent-particle optics (10 atoms, 294 k-points, 147-point k-mesh for the optics, 122 bands, k·p interpolation between the k-points): 85 s on 4 vCPUs (AMD EPYC)."]}}